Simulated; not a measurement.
{"step": "chain-C6* → 2 CCC*", "abbreviations": {"chain-C6": "a chain of bare carbon atoms, C6"}, "face": "CoSi₂(111)", "about": "Part of a survey of atoms and small clusters of C, B, Si and P, some with N or O, which a precursor or co-reactant might leave in the thermal atomic layer deposition of CoSi2 on itself. The slab was cut from the crystal at rev-vdW-DF2's lattice (a = 5.349 Å), and is 10.7 Å thick, with its lowest 50% of atoms held and Si outermost. In rev-vdW-DF2 it had the lowest surface energy of 18 endings of 9 low-index faces that aren't polar, each in its smallest cell, at chemical potentials midway between those of the film's equilibria with its two neighbouring solids. In rev-vdW-DF2's tests of this slab with Cl, CO and an adatom, a finer k-mesh than the energies' moved an energy of adsorption by up to 0.02 eV (1.6%), a wider cell (where the site was the same) by 0.01 eV (1.2%), and more held layers by 0.09 eV (7.5%), where the percentages are of those energies' mean size.", "method": "Plane-wave PAW DFT in our DFT code. rev-vdW-DF2 made the structures and vibrations, from starts that learned potentials proposed, and r²SCAN+rVV10, optB88-vdW and RPBE are single points on those structures. optB88-vdW is close kin to rev-vdW-DF2, so their agreement shows little, and RPBE has no dispersion, so it binds large fragments too weakly. A star marks what is adsorbed. Each fragment is alone in its cell on a clean face, where a film that grows is crowded and rough. Energies are electronic, with no zero-point energy unless they say so. The slab is Co36Si72, with its lowest 54 atoms held, in a cell of 1.12 nm² by 25 Å, with a dipole correction. Its k-mesh is 2×2 shifted for structures and 3×3 shifted for energies, which are extrapolated from a Gaussian smearing of 0.2 eV. Each energy had a search for lower electronic states. rev-vdW-DF2's also tested for a magnet, and the other methods have spin only where it found one. Wavenumbers are with the slab held still, so by the reduced mass the stretch of a bond to one of its atoms is too low, by up to about half where that atom is much the lighter. Reactants and products are each at their lowest found, and apart, from runs that aren't among those timed here. Atoms count as bonded within 1.22 times the sum of their covalent radii plus 0.1 Å, and hollows of different stacking aren't told apart.", "search": "The learned potential PET-MAD began 18 scans and 40 guesses with the bonds half made, and refined the lowest, which it also tried at 24 other places. Another learned potential climbed from 32 copies of the lowest tops. DFT tried 2 of the lowest paths, and a lower one may exist. Moves between sites and conformers are taken to be faster than the step. One calculator jumped between all these structures, which is the likely cause of any warning on its trajectory's energy.", "known_errors": ["Against 15 barriers of small molecules on Ru, Rh, Ir and NiAl, derived from measurements (three are those of functionals that match molecular beams, one of them RPBE), the mean absolute error was 0.41 eV (46% of the mean size) in rev-vdW-DF2, 0.50 (55%) in r²SCAN+rVV10, 0.35 (39%) in optB88-vdW and 0.16 (18%) in RPBE. On average rev-vdW-DF2 put the 7 from the gas 0.56 eV (77%) too low, the 5 splittings on the surface 0.29 eV (31%) too low and the 3 recombinations 0.28 eV (22%) too high. In rev-vdW-DF2, 29 differences between them of over 0.2 eV (0.87 on average) were 58% off, and 86% had the right sign. So rev-vdW-DF2 missed our pass mark (0.2 eV and 25%, with differences under 50% off and 85% right in sign). RPBE met it. Trends between faces are barely tested. No measured case had a halogen, a precursor or a large ligand, or was on Mo or a silicide.", "No measured case had B, Si, P, a bare cluster or a C–C scission, and the error in an energy of formation grows with each atom.", "A random 162 steps were searched again on PET-MAD alone, about three times as hard and from another seed. In rev-vdW-DF2 its top was over 0.1 eV lower (about 14% of a typical barrier) in 24, and that much higher in 11. Only 10 of the lower ones were converged saddles that lead to the products, and those were at most 0.5 eV lower.", "As a test of the program alone, VASP made r²SCAN+rVV10 single points on the same structures for 1099 steps of smaller fragments without spin. Its barriers differed from our DFT code's by a mean 0.004 eV (0.6% of their mean size), and by at most 0.03."], "outcome": "The top is a saddle that was converged on DFT's forces, with a negative curvature along its mode. DFT relaxations from its two sides gave the structures before and after it. Those could stop at 0.05 eV/Å, so either may be a shelf and no true minimum.", "top_above_the_reactants_eV": {"rev-vdW-DF2": 2.19, "r²SCAN+rVV10": 2.23, "optB88-vdW": 2.08, "RPBE": 2.1, "range": "0.15 eV, 7% of their mean size (0.15 eV without RPBE)"}, "reaction_energy_eV": {"rev-vdW-DF2": 1.22, "r²SCAN+rVV10": 1.27, "optB88-vdW": 1.23, "RPBE": 1.14, "range": "0.13 eV, 11% of their mean size (0.05 eV without RPBE)", "signs": "agree"}, "rates": {"about": "By transition-state theory, at kT/h over the highest in free energy of the top and the two sides, with no tunnelling, diffusion or count of equivalent paths. Where two fragments meet, a constant is per site, and is to be multiplied by both coverages. The adsorbate's atoms vibrate harmonically on a rigid slab, with imaginary modes and those under 50 cm⁻¹ raised to that, which understates the entropy of what is loosely bound.", "°C": [200, 300, 400], "forward": {"rev-vdW-DF2_zero_point_change_to_the_top_eV": -0.1, "rev-vdW-DF2_prefactor_over_the_top_at_300_°C_per_s": "3.8e+13", "log10_rate_constant_per_s": {"rev-vdW-DF2": [-8.8, -4.8, -2.0], "r²SCAN+rVV10": [-9.3, -5.2, -2.3], "optB88-vdW": [-7.6, -3.8, -1.1], "RPBE": [-7.9, -4.1, -1.3], "range": [1.7, 1.4, 1.2], "range_without_RPBE": [1.7, 1.4, 1.2]}}, "backward": {"rev-vdW-DF2_zero_point_change_to_the_top_eV": -0.04, "rev-vdW-DF2_prefactor_over_the_top_at_300_°C_per_s": "3.0e+13", "log10_rate_constant_per_s": {"rev-vdW-DF2": [3.4, 5.3, 6.6], "r²SCAN+rVV10": [3.5, 5.3, 6.6], "optB88-vdW": [4.7, 6.3, 7.5], "RPBE": [3.6, 5.4, 6.6], "range": [1.3, 1.0, 0.9], "range_without_RPBE": [1.3, 1.0, 0.9]}}}, "in_rev-vdW-DF2": {"apart": {"chain-C6*": "C to 2 Co and 2 Si; C to 1 Co and 1 Si (×4); C to 1 Si", "CCC*": "C to 2 Co and 2 Si; C to 1 Co and 2 Si (×2)"}, "along_the_path": {"before": {"eV_against_the_top_on_the_structures_mesh": -0.95, "parting_C3–C4_Å": 1.46, "bonded": "C to 1 Co and 2 Si; C to 1 Co; C to 1 Co and 1 Si (×3); C to 1 Si"}, "top": {"eV_against_the_top_on_the_structures_mesh": 0.0, "parting_C3–C4_Å": 2.08, "bonded": "C to 1 Co and 2 Si; C to 1 Co; C to 1 Co and 1 Si (×3); C to 2 Co and 1 Si"}, "after": {"eV_against_the_top_on_the_structures_mesh": -0.7, "parting_C3–C4_Å": 3.02, "bonded": "C to 1 Co and 2 Si; C to 1 Co; C to 1 Co and 1 Si (×3); C to 2 Co and 2 Si"}}, "at_the_top": {"bonds_to_the_slab_Å": {"C1–Si(s)": [1.9, 1.96], "C1–Co(s)": [2.13], "C2–Co(s)": [2.14], "C3–Si(s)": [1.84], "C3–Co(s)": [2.15], "C4–Si(s)": [1.89], "C4–Co(s)": [2.18, 2.32], "C5–Si(s)": [1.96], "C5–Co(s)": [1.98], "C6–Si(s)": [1.81], "C6–Co(s)": [1.93]}, "own_bonds_Å": {"C1–C2": 1.36, "C2–C3": 1.31, "C4–C5": 1.45, "C5–C6": 1.4}, "bader_charge_e": -4.48, "bader_charges_e": {"C1": -1.18, "C2": -0.26, "C3": -0.7, "C4": -0.83, "C5": -0.58, "C6": -0.93}, "work_function_eV": {"clean": 5.15, "with_it": 4.97}, "d_band_centre_of_the_bonded_atoms_when_clean_eV": -1.26, "largest_move_of_a_slab_atom_Å": 1.18, "wavenumbers_cm-1": "458i 232 272 303 329 343 417 464 490 518 543 565 579 635 1112 1192 1246 1599", "structure_Å": "C1 0.00 0.00 1.30; C2 1.17 -0.55 1.71; C3 2.45 -0.42 1.45; C4 2.24 1.55 0.83; C5 3.39 2.39 1.06; C6 3.11 3.76 1.06; Co(s) 1.34 -0.04 -0.36; Si(s) -0.87 -1.18 0.10; Si(s) 0.38 1.87 0.84; Si(s) 3.38 -1.31 0.13; Co(s) 2.98 3.09 -0.74; Si(s) 5.04 1.89 0.13; Si(s) 3.07 5.36 0.21"}}, "doubts": ["Some of these results are doubtful; see the notes after them."], "notes_on_the_results": {"doubts": ["chain-C6* moves an atom of the slab by 0.99 Å, so it doesn't simply lie on the face as that was cut.", "CCC* moves an atom of the slab by 1.05 Å, so it doesn't simply lie on the face as that was cut.", "The top moves an atom of the slab by 1.18 Å, so it doesn't simply lie on the face as that was cut."]}, "run_times": ["a search for a fragment's poses with the learned potential PET-MAD (114 atoms): 749 s on 16 vCPUs (Intel Xeon).", "a search for a step's saddles with the learned potential PET-MAD (114 atoms): 1,147 s on 16 vCPUs (Intel Xeon).", "rev-vdW-DF2 search for a saddle and its ends in our DFT code, with the learned potential PET-MAD choosing the steps (114 atoms): 451 s on 16 vCPUs (AMD EPYC).", "rev-vdW-DF2 relaxation of a slab in our DFT code (108 atoms): 32 s on 16 vCPUs (AMD EPYC).", "rev-vdW-DF2 single point on a slab in our DFT code, with a search for lower electronic states, 3 runs (108 to 114 atoms): 21 to 331 s each on 16 vCPUs (AMD EPYC).", "r²SCAN+rVV10 single point on a slab in our DFT code, with a search for lower electronic states, 2 runs (108 to 114 atoms): 135 to 161 s each on 16 vCPUs (AMD EPYC).", "optB88-vdW single point on a slab in our DFT code, with a search for lower electronic states, 2 runs (108 to 114 atoms): 38 to 55 s each on 16 vCPUs (AMD EPYC).", "RPBE single point on a slab in our DFT code, with a search for lower electronic states, 2 runs (108 to 114 atoms): 31 to 42 s each on 16 vCPUs (AMD EPYC).", "searches for saddles and their ends with a learned potential, and not DFT (114 atoms): 24 s on one shared H100.", "rev-vdW-DF2 force constants of an adsorbate by finite differences in our DFT code (114 atoms): 953 s on 16 vCPUs (Intel Xeon)."]}